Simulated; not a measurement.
{"formula": "Mg2HgSe3", "space_group": "Cc", "property": "point defect", "of": {"defect": "interstitial Mg"}, "method": {"name": "HSE06 supercell at one k-point, with the atoms held where r²SCAN+rVV10 left them after a search in PBEsol, and corrected for its size", "program": "VASP 6.6.1, with our DFT code for the band gap and the permittivities, and pydefect 0.10.1 for the correction"}, "notes": ["Charges from +2 to 0 were calculated, in a supercell of 48 atoms whose images lie 11.2 Å apart. There, at one mean-value k-point, away from Γ, VASP relaxed six defect structures with PBEsol, and then, with r²SCAN+rVV10, the best at each charge that the defect held. A relaxation stops, often at its first step in the second functional, once it is predicted to gain under 4 meV more in the first or 8 meV in the second, and that gain is counted. One that runs out of steps may have up to 50 meV left. The size correction (after Kumagai and Oba) uses a static permittivity of 9.6 to 10.8 by axis.", "Only its likeliest places were calculated, so a lower one may have been missed. Only the nearest neighbours are listed, so longer bonds may be left out.", "The remaining notes are on the crystal's structure and ground state.", "The gap in r²SCAN+rVV10 is typically 20 to 30% too narrow, by our tests."], "caution": "Some of these results are doubtful; see the notes after them.", "structure": {"cell": {"a": 7.337, "b": 12.709, "c": 7.361, "beta": 109.6}, "sites": [["Mg", "4a", 0, 0.0821, 0], ["Mg", "4a", 0.0043, 0.2491, 0.5003], ["Hg", "4a", 0.0036, 0.4137, -0.0001], ["Se", "4a", 0.3707, 0.0876, 0.116], ["Se", "4a", 0.3745, 0.2571, 0.6309], ["Se", "4a", 0.3896, 0.4161, 0.1309]], "relaxed_in": "r²SCAN+rVV10", "starting_structure": "a calculated one from the Alexandria database"}, "values": {"host_band_gap_eV": 2.2, "stable_charges": null, "transition_levels": [{"charges": "+2/+1", "above_valence_band_eV": null, "below_conduction_band_eV": null}, {"charges": "+1/0", "above_valence_band_eV": null, "below_conduction_band_eV": null}]}, "ground_state": {"method": "r²SCAN+rVV10", "program": "our DFT code", "energy_above_hull_meV_per_atom": 33, "magnetic_order": "none"}, "notes_on_the_results": {"notes": ["VASP then ran HSE06 on two of the defect's structures and on the perfect cell, with the atoms held. Those are the states that were stable in r²SCAN or might become so, and the hybrid hasn't tested any other charge. The valence-band top is the perfect cell's highest level, moved by r²SCAN's step from its k-point to the true top, and the gap of 2.2 eV is HSE06's by our DFT code. These values leave out spin–orbit coupling, which narrows the ground state's gap by 0.10 eV.", "As the Fermi level rises through the gap, the defect's charge seems to go from +2 to +1, then 0. (+2/+1) isn't settled: at a charge of +1, the study in r²SCAN, with self-interaction taken out, traps its electron, and the hybrid binds it less than that study does, and by under 0.6 eV if at all, on a structure from that study. (+1/0) isn't settled: at a charge of +1, the study in r²SCAN, with self-interaction taken out, traps its electron, and the hybrid binds it less than that study does, and by under 0.6 eV if at all, on a structure from that study. It isn't known whether the defect can turn negative.", "Counting from the valence-band top, the study from r²SCAN+rVV10's energies, in the same gap, has (+2/+1) at 1.84 eV; (+1/0) not settled. That study's energy at a charge of +1 isn't plain r²SCAN's, whose self-interaction tends to spread a carrier. The trapped electron's energy is taken from its orbital, as calculated in the same structure without that carrier. Not all of that study's levels are settled.", "At a charge of +2, it has 4 Se at 2.52 to 2.57 Å.", "With self-interaction taken out, the study in r²SCAN traps an electron 0.36 eV from the conduction-band bottom, at a charge of +1. Methods can differ by half an eV or more on such a carrier, even on one structure.", "These further numbers aren't settled. A state at a charge of +1 isn't counted, since a carrier is bound less than in r²SCAN with its self-interaction taken out. If it is counted, then by HSE06's own states, at +2 and +1, (+2/+1) lies 0.10 eV inside the conduction band."], "on_the_method": {"known_error": "This sort of defect wasn't checked systematically, but donors' levels deeper than 0.1 eV were 0.3 eV from measured ones on average, and anion vacancies' 0.5 eV."}}, "run_times": {"this_property": ["Our DFT code, r²SCAN single point, 2 runs (12 atoms): 9 s (3×3×3 k-mesh) and 46 s (5×5×5 k-mesh) on 4 vCPUs.", "Our DFT code, r²SCAN single point with band energies, 2 runs (12 atoms, 3×3×3 k-mesh): 12 s (bands at 13 k-points) and 52 s (bands at 78 k-points) on 4 vCPUs.", "Our DFT code, HSE06 single point with band energies (12 atoms, 3×3×3 k-mesh, bands at 2 k-points): 83 s on 16 vCPUs (AMD EPYC).", "Our DFT code, r²SCAN single point with band energies (12 atoms, 4×4×4 k-mesh, bands at 4 k-points): 14 s on 4 vCPUs (AMD EPYC 9R45).", "Our DFT code, r²SCAN DFPT Γ-point phonons, permittivity and Born charges with their ground state (12 atoms, 60 k-points, further k-points of its own for the field's response): 4.9 min on 4 vCPUs (AMD EPYC 9R45).", "pydefect, finite-size charge corrections, 11 runs: 2 to 4 s each on 4 vCPUs (AMD EPYC), summing to 27 s.", "Its runs, timed or not, include those on the perfect crystal, and the semilocal search for the defect's structures."]}}